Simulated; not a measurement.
{"formula": "Ba3MnO5", "space_group": "I4/mcm", "property": "effective masses", "method": {"name": "r²SCAN+U without spin–orbit coupling or phonons, as the bare bands' conductivity masses, averaged over each edge's carriers at 300 K", "program": "The DFT code and BoltzTraP2 26.3.1"}, "notes": ["A carrier's mass is the harmonic mean over directions.", "The distance to the next band is the least at one k-point, among the states within 0.1 eV of the edge.", "The moments are held in their order, which a real crystal may have lost at 300 K. Another order, even of nearly the same energy, can halve or double a heavy mass.", "Values are capped at 50 mₑ. A heavier mass is only rough, and the interpolation's noise can make it far too light.", "These masses can depend strongly on the U, and with the same U two codes differed by a quarter in one of our tests. Real carriers in such a crystal may hop as small polarons, which are left out.", "Coordinates of k are in the reciprocal axes of the conventional cell.", "The remaining notes are on the crystal's structure and ground state.", "In our tests on oxides, the gap in r²SCAN with a U missed measured ones by 0.5 eV on average, and was about as often too wide as too narrow.", "r²SCAN+U can choose the wrong magnetic order, or give one to a crystal that really has none."], "caution": "Some of these results are doubtful; see the notes after them.", "structure": {"cell": {"a": 7.225, "c": 11.945}, "sites": [["Ba", "4a", 0, 0, 0.25], ["Ba", "8h", 0.1776, 0.6776, 0], ["Mn", "4b", 0, 0.5, 0.25], ["O", "4c", 0, 0, 0], ["O", "16l", 0.1305, 0.6305, 0.3481]], "relaxed_in": "r²SCAN+U (U = 1.7 eV on Mn)", "starting_structure": "a calculated one from the Materials Project"}, "values": {"electron_mass_mₑ": "over 50", "electron_masses_by_direction_mₑ": {"in the ab plane": "over 50", "along c": 39}, "electron_density_of_states_mass_mₑ": 33, "effective_density_of_conduction_states_at_300_K_per_cm3": 4.7e+21, "conduction_bottom_at": "zone-boundary point k = (0, 0, 1)", "distance_to_the_next_conduction_band_of_its_spin_eV": 0.0, "hole_mass_mₑ": 2.8, "hole_masses_by_direction_mₑ": {"in the ab plane": 5.0, "along c": 1.5}, "hole_density_of_states_mass_mₑ": 3.3, "effective_density_of_valence_states_at_300_K_per_cm3": 1.5e+20, "valence_top_at": "Γ", "distance_to_the_next_valence_band_of_its_spin_eV": 0.15}, "ground_state": {"method": "r²SCAN+U", "program": "dft", "energy_above_hull_meV_per_atom": 52, "magnetic_order": "antiferromagnetic"}, "notes_on_the_results": {"notes": ["Electrons, whose edge lies at the zone-boundary point k = (0, 0, 1): 77 mₑ in the ab plane and 39.3 along c, with a harmonic mean of 58. Their density-of-states mass, with all bands and valleys, is 32.6 mₑ. Two bands of one spin meet at the edge.", "HSE06 puts the conduction bottom at zone-boundary point k = (0.5, 0, 0.5), so the electrons' masses may differ from these.", "The gap of these bands, 1.36 eV, is well under HSE06's, 2.76, but HSE06 can overstate the gaps of such compounds, so either may be the nearer."], "on_the_method": {"known_error": "We have no test on magnets or on bands as narrow as its electrons', whose masses depend strongly on the functional and the U, and whose real carriers often hop as small polarons."}}, "run_times": {"this_property": ["r²SCAN+U single point with band energies, 6 runs (18 atoms, 5×5×5 k-mesh, spin-polarised): from 16 s (bands at 1 k-point) to 92 s (bands at 320 k-points) on 16 vCPUs (AMD EPYC), summing to 5.5 min.", "BoltzTraP2, band interpolation and Boltzmann transport (18 atoms, 10 bands, 321 irreducible k-points): 9 s on 4 vCPUs (Intel Xeon).", "Together these used 89 vCPU-minutes."]}}